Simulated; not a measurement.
{"formula": "TiW2Cr", "space_group": "F-43m", "property": "orbital make-up of the electronic states", "method": {"name": "r²SCAN, with Löwdin's projections of the states", "program": "our DFT code", "known_error": "In our tests on 61 crystals, our DFT code and VASP agreed within 0.05 eV on a centre and 1 point on a share nine times in ten, but another choice of orbitals often changes a share by 10 to 60% of itself, and typically moves a centre by 0.1 eV, or by 0.3 for an early metal's d and 0.7 for a metal's p."}, "notes": ["Our DFT code projects the states on free atoms' orbitals, made orthogonal by Löwdin's method, and our own script averages over energy, so counts and shares are approximate.", "A shell's centre is the mean energy of the middle 80% of its filled states, over all its element's atoms, and its marks are the means around their 10% and 90% points. Its count includes its share of the bonds, so a formally empty shell has one too.", "Energies are from the Fermi level, and states are counted down to −17 eV. A shell may have gaps between its marks, so its centre is a mean and needn't be a level. Weight in a distant band can pull a mark far out, and the centre too.", "Densities of states are of both spins, and are converged to about 5%, except beside narrow peaks and in dips. Those at the Fermi level are averaged over about 0.1 eV, so beside a steep edge they take in its tail.", "The rest of the states lies in shells that aren't named, such as most elements' outer s, or in no orbital, as between the atoms. Most metals' empty p shells aren't projected on, so their neighbours' counts and shares take in part of that weight.", "These states are calculated without spin–orbit coupling, which would split W 5d.", "The remaining notes are on the crystal's structure and ground state.", "r²SCAN puts the magnetic metals Cr, Fe and Co too low in energy beside many of their compounds, so one that has been made can seem unstable, most of all where that element is among its competing phases.", "r²SCAN can give a metal moments that are too large, or that the real one lacks, and can choose the wrong order."], "caution": "The crystal's structure or ground state is in some doubt; see the notes after the results.", "values": {"filled_shells": {"Ti 3d": {"electrons_per_atom": 2.9, "centre_eV": -1.71, "lower_mark_eV": -4.0, "upper_mark_eV": -0.3}, "W 5d": {"electrons_per_atom": 5.0, "centre_eV": -2.33, "lower_mark_eV": -4.0, "upper_mark_eV": -0.6}, "Cr 3d": {"electrons_per_atom": 5.1, "centre_eV": -1.72, "lower_mark_eV": -3.7, "upper_mark_eV": -0.3}}, "states_at_the_fermi_level_per_eV_per_atom": 0.88, "mean_states_per_eV_per_atom_in_ranges_from_the_fermi_level": {"−1.5 to 0 eV": 1.25, "−0.3 to 0 eV": 1.18, "0 to 0.3 eV": 0.64, "0 to 1.5 eV": 0.59}, "shares_at_the_fermi_level_percent": {"Cr 3d": 33, "W 5d": 27, "Ti 3d": 25, "the rest": 15}, "states_at_the_fermi_level_per_eV_per_atom_of_its_element": {"Ti 3d": 0.87, "W 5d": 0.48, "Cr 3d": 1.16}}, "structure": {"cell": {"a": 6.214}, "sites": [["Ti", "4a", 0, 0, 0], ["W", "4b", 0.5, 0.5, 0.5], ["W", "4c", 0.25, 0.25, 0.25], ["Cr", "4d", 0.75, 0.75, 0.75]], "relaxed_in": "r²SCAN", "starting_structure": "a calculated one from the Open Quantum Materials Database"}, "ground_state": {"method": "r²SCAN", "program": "our DFT code", "energy_above_hull_meV_per_atom": 119, "magnetic_order": "antiferromagnetic"}, "notes_on_the_results": {"notes": ["Within 1.5 eV of the Fermi level the density of states, per eV and atom and averaged over about 0.1 eV, is highest (1.40) at −1.05 eV. It stays above half of that from −2.53 to +0.13 eV, which reaches beyond those 1.5 eV. Within 1.5 eV of the Fermi level it is lowest (0.39) at +0.50 eV.", "The remaining notes are on the crystal's structure and ground state.", "In its magnetic order, a distortion strains the crystal by up to 0.5%, which is averaged out in the structure that is given."]}, "run_times": {"this_property": ["Our DFT code, r²SCAN single point with density of states (8 atoms, 384 k-points, 2,475-point k-mesh for the density of states, spin-polarised): 21 s on 16 vCPUs (AMD EPYC)."]}}